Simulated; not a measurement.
{"formula": "MnNb2O6", "space_group": "Pbcn", "property": "relaxed structure and ground state", "method": {"name": "r²SCAN+rVV10", "program": "dft", "in_general": "The crystal is relaxed with density functional theory in a plane-wave PAW code, using r²SCAN+rVV10, with spin. That is r²SCAN, a meta-GGA functional, with the nonlocal rVV10 term for dispersion forces. DFT starts from a learned potential's guess (PET-MAD or PET-OMat) where that lies near the starting structure, and from the starting structure too where the guess goes far. A few collinear magnetic orders are tried wherever a moment survives, and the relaxation keeps the starting symmetry unless such an order lowers it. All this is at 0 K, for perfectly ordered crystals, without zero-point energy, spin–orbit coupling or a Hubbard U."}, "caution": "Some of these results are doubtful; see the notes after them.", "values": {"volume_Å3_per_atom": 11.56, "density_g_per_cm3": 5.37, "formation_energy_eV_per_atom": -2.801, "cohesive_energy_eV_per_atom": 6.59, "band_gap_eV": 2.0, "least_direct_gap_eV": 2.01, "magnetic_order": "antiferromagnetic", "net_spin_moment_μB_per_formula_unit": 0.0, "largest_atomic_spin_moment_μB": 4.09}, "structure": {"cell": {"a": 14.349, "b": 5.737, "c": 5.057}, "sites": [["Mn", "4c", 0, 0.1754, 0.25], ["Nb", "8d", 0.1614, 0.3176, 0.7564], ["O", "8d", 0.0809, 0.1148, 0.9081], ["O", "8d", 0.097, 0.3988, 0.4361], ["O", "8d", 0.2442, 0.3751, 0.0847]], "relaxed_in": "r²SCAN+rVV10", "starting_structure": "a measured one from the Crystallography Open Database", "before_relaxation": {"space_group": "Pbcn", "cell": {"a": 14.424, "b": 5.761, "c": 5.084}, "sites": [["Mn", "4c", 0, 0.1903, 0.25], ["Nb", "8d", 0.1616, 0.3206, 0.7478], ["O", "8d", 0.0846, 0.1178, 0.9014], ["O", "8d", 0.0973, 0.3976, 0.4363], ["O", "8d", 0.2445, 0.3752, 0.0819]]}}, "measured": ["Measured at an unlisted temperature: a = 14.424 Å, b = 5.761 Å and c = 5.084 Å (Weitzel, Zeitschrift für Kristallographie 144, 238, 1976; COD 8103682). The relaxed volume is 1.5% smaller. In the measured cell, the relaxed fractional coordinates put every atom within 0.09 Å of its measured place."], "notes_on_the_results": {"notes": ["Relaxed MnNb₂O₆: space group Pbcn, 36 atoms in the primitive cell, 11.56 Å³ per atom, 5.37 g/cm³", "Neighbours: Mn has 6 O (4 at 2.11 and 2 at 2.18 Å) [MnO₆ octahedron, angles 81 to 105°]. Nb has 6 O at 1.81 to 2.30 Å [NbO₆ octahedron, uneven bonds, angles 75 to 105°]. O1 has 1 Nb at 1.81 Å and 2 Mn at 2.11 and 2.18 Å. O2 has 2 Nb at 1.92 and 2.08 Å and 1 Mn at 2.11 Å. O3 has 3 Nb (1 at 1.95, 1 at 2.07 and 1 at 2.30 Å). The shortest Mn–Mn distance is 3.23 Å, Nb–Nb 3.28 Å and Mn–Nb 3.50 Å.", "Formation energy: −2.801 eV per atom, from antiferromagnetic δ-Mn (space group Im-3m, lower in r²SCAN+rVV10 than its usual form), bcc Nb (space group Im-3m) and O₂ molecules.", "Magnetism: antiferromagnetic, with no net moment. Spins are opposed in all of the Mn–Mn pairs at 3.23 Å and in all at 4.50 Å. The spins form alternating (101) layers, 2.4 Å apart. The moments within atomic spheres, whose radii are about 0.4 of each atom's shortest bond and so grow with it, are Mn ±4.09 μB.", "This is the lowest state found from 11 collinear starts. On the structure relaxed from parallel spins, rougher runs with fewer k-points give the states these energies in meV per Mn, by the share of Mn–Mn pairs that are opposed: half at 3.23 Å, half at 4.50 Å, none at 5.74 Å and half at 7.65 Å, −3.4; this order (all at 3.23 Å, all at 4.50 Å, none at 5.74 Å and none at 7.65 Å), −3.1; half at 3.23 Å, half at 4.50 Å, all at 5.74 Å and half at 7.65 Å, −3.1; all at 3.23 Å, all at 4.50 Å, none at 5.74 Å and half at 7.65 Å, −3.0; parallel, 0. With the full k-points, and relaxed only where that promised a gain, this state lies 3.1 meV per Mn below parallel spins. This order promised next to none, so its structure is the one to which the parallel start relaxed. The order that is lowest in the list has no final run to set against this one, so the pattern of the opposed spins is in doubt. The list leaves out further states, from −2.6 up.", "Band gap (r²SCAN+rVV10): 2.00 eV, indirect, from the zone-boundary point k = (0.5, 0, 0.5) to Γ. The least direct gap is 2.01 eV, at a point near k = (0, 0, 0.35). Here k is in the reciprocal axes of the conventional cell."], "on_the_method": {"caveats": ["This order promised next to none, so its structure is the one to which the parallel start relaxed. The order that is lowest in the list has no final run to set against this one, so the pattern of the opposed spins is in doubt."]}}, "run_times": {"this_calculation": ["The learned potential PET-OMat, first guess at the structure, which DFT may not use (36 atoms): 9 s on 4 vCPUs (AMD EPYC).", "r²SCAN+rVV10 single point, 16 runs (spin-polarised): from 6 s (36 atoms, 18 k-points, light settings) to 1.7 min (36 atoms, 100 k-points) on 16 vCPUs, summing to 8.4 min.", "r²SCAN+rVV10 single point (36 atoms, 16 k-points, spin-polarised, light settings): 20 s on 4 vCPUs (AMD EPYC).", "r²SCAN+rVV10 relaxation (36 atoms, 24 k-points, spin-polarised, 7 steps): 42 s on 16 vCPUs (Intel Xeon).", "r²SCAN+rVV10 single point with band energies, 2 runs (36 atoms, 100 k-points, spin-polarised): 54 s (bands at 30 k-points) and 62 s (bands at 48 k-points) on 16 vCPUs (AMD EPYC).", "Together these used 3.0 vCPU-hours."]}}